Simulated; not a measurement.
{"formula": "Pb3MgTa2O9", "space_group": "P-3m1", "property": "refractive index and optical absorption", "method": {"name": "r²SCAN with spin–orbit coupling, by independent particles, with the shift that would give HSE06's gap without the coupling, and without excitons, local fields or phonons", "program": "dft", "known_error": "In our tests it missed 15 measured gaps of compounds of Tl, Pb or Bi by 0.4 eV on average, mostly too low, and eight refractive indices were 4% too high."}, "notes": ["Each transition is smeared by 0.1 eV, which limits how well an onset is placed.", "The onsets share the error of HSE06's gap. In our tests on 25 oxides of early transition metals to which it gave 2 to 4 eV, HSE06 missed the measured gap, mostly an edge of absorption, by 0.4 eV on average, and was usually too wide.", "The remaining notes are on the crystal's structure and ground state.", "In a wide-gap oxide of Ti, V, Nb, Ta, Mo or W, the gap in r²SCAN is typically 0 to 15% below the measured edge of absorption, by our tests.", "With spin–orbit coupling a gap in r²SCAN is usually too narrow, so it needn't be nearer the real one than the gap without."], "values": {"refractive_index_at_long_wavelengths": 2.46, "electronic_permittivity": 6.03, "refractive_index_at_589_nm": 2.58, "refractive_index_at_589_nm_by_polarisation": {"across c": 2.58, "along c": 2.57}, "birefringence_at_long_wavelengths": 0.009, "birefringence_at_589_nm": 0.012, "abbe_number": 16, "onset_of_direct_absorption_at_1_per_μm_eV": 3.33, "onset_above_band_gap_eV": 0.0, "onset_of_direct_absorption_at_10_per_μm_eV": 4.05, "direct_absorption_at_589_nm_per_μm": 0, "efficiency_of_an_ideal_solar_cell_0.5_μm_thick_by_direct_absorption_percent": 2.0}, "measured": ["Measured on Pb3MgTa2O9 (cubic perovskite, Pm-3m): refractive index 2.475 (single crystal)."], "structure": {"cell": {"a": 5.688, "c": 6.991}, "sites": [["Pb", "1a", 0, 0, 0], ["Pb", "2d", "1/3", "2/3", 0.347], ["Mg", "1b", 0, 0, 0.5], ["Ta", "2d", "1/3", "2/3", 0.8239], ["O", "3e", 0.5, 0, 0], ["O", "6i", 0.1701, 0.8299, 0.6719]], "relaxed_in": "r²SCAN", "starting_structure": "a calculated one from the Open Quantum Materials Database"}, "ground_state": {"method": "r²SCAN", "program": "dft", "energy_above_hull_meV_per_atom": 37, "magnetic_order": "none"}, "notes_on_the_results": {"notes": ["Every transition is moved up by 0.57 eV, which without the coupling would make the least direct gap 3.74 eV, as in HSE06. The coupling narrows r²SCAN's least direct gap by 0.41 eV, to 2.76 eV, which the shift makes 3.33 eV. It narrows r²SCAN's band gap by 0.41 eV, and the same change turns the 3.74 eV in HSE06 into 3.33 eV.", "Up to 10 eV, the mean ε₂, smoothed by 0.1 eV, has peaks of 11 at 5.0 eV, 8.2 at 6.9 eV and 6.7 at 8.1 eV.", "Without the coupling, by the same functional and shift, absorption would reach 1 per μm at 3.74 eV, which is at its band gap of 3.74 eV; the index at 589 nm would be 2.50; the Abbe number would be 19.7; a film's efficiency would be 0.4%."]}, "run_times": {"this_property": ["r²SCAN single point (15 atoms, 4×4×4 k-mesh): 10 s on 4 vCPUs (Intel Xeon).", "HSE06 single point with band energies (15 atoms, 36 k-points, bands at 2 k-points): 19 s on 16 vCPUs (Intel Xeon).", "r²SCAN+SOC single point with band energies (15 atoms, 4×4×4 k-mesh, with a search for the band edges over many further k-points): 11 s on 16 vCPUs (Intel Xeon).", "r²SCAN+SOC single point with independent-particle optics (15 atoms, 100 k-points, 6,400-point k-mesh for the optics, 240 bands): 13 min on 16 vCPUs (Intel Xeon).", "r²SCAN single point with independent-particle optics (15 atoms, 100 k-points, 6,400-point k-mesh for the optics, 120 bands): 1.9 min on 16 vCPUs (Intel Xeon).", "r²SCAN single point with independent-particle optics (15 atoms, 100 k-points, 120 bands, k·p interpolation between the k-points): 86 s on 4 vCPUs (Intel Xeon).", "Together these used 4.2 vCPU-hours."]}}